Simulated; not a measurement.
{"formula": "Y2Pd2In", "space_group": "Immm", "property": "optical response and colour of a metal", "method": {"name": "r²SCAN", "program": "dft", "known_error": "In our tests on 21 metals, its reflectance near 633 nm missed the measured one by 4 percentage points in the median, but by 19 to 28 in copper, TiN and AuAl₂, and in an earlier test by 38 in VN."}, "notes": ["The spectrum is that of independent particles, without local fields or spin–orbit coupling. The free electrons' damping isn't calculated, but taken as 0.1 eV. The transitions between bands are smeared by 0.1 eV, and their lifetimes, which would smooth peaks and dips, are left out.", "A reflectance is a flat surface's at normal incidence, and the colour is that of its mirror reflection in daylight. They and ε are means over polarisations. The film is free-standing and has that mean ε, and the sunlight is AM1.5G. The sphere is far smaller than the wavelength, and a value for a range is a mean over photon energy. The dip is the lowest clear local minimum from 390 to 750 nm, and its place is only rough.", "The lowest plasmon is taken as the first energy at which ε₁ rises through zero with an ε₂ under 2, or under 5 if that zero is sharp. The strongest peak of energy loss can lie far higher. Over 8 eV ε₁ often grazes zero, so the plasmon can be many eV wide, and another zero could have counted. Its energy hasn't been tested against measurement."], "caution": "The crystal's structure or ground state is in some doubt; see the notes after the results.", "values": {"unscreened_plasma_energy_of_free_electrons_eV": 4.09, "least_unscreened_plasma_energy_over_polarisations_eV": 2.7, "polarisation_of_plasmon_and_onset": "along a", "lowest_plasmon_eV": 11.84, "interband_onset_eV": null, "reflectance_percent": {"450 nm": 38, "550 nm": 50, "633 nm": 58, "650 nm": 59}, "permittivity_at_633_nm": {"ε1": -5.6, "ε2": 13}, "dip_in_reflectance": {"wavelength_nm": 400, "reflectance_percent": 34}, "interband_ε2": {"0.5 eV": 49, "0.75 eV": 39, "1 eV": 29, "1.25 eV": 28, "1.5 eV": 22, "2 eV": 12, "3 eV": 6.6, "5 eV": 8.5}, "plasmonic_quality_−ε1/ε2_at_633_nm": 0.44, "colour_CIELAB": {"L*": 76, "a*": 2, "b*": 13, "C*": 14}, "sunlight_absorbed_by_an_opaque_piece_percent": 42, "daylight_through_a_10_nm_film_percent": 38, "width_of_hyperbolic_range_eV": 0.0, "absorption_of_a_small_sphere_in_water_um2_per_um3": {"400 to 700 nm": 25, "700 to 1350 nm": 5.9}, "mean_interband_ε2_from_800_to_2500_nm": 33}, "structure": {"cell": {"a": 4.555, "b": 5.856, "c": 8.272}, "sites": [["Y", "4i", 0, 0, 0.2952], ["Pd", "4g", 0, 0.2732, 0], ["In", "2b", 0, 0.5, 0.5]], "relaxed_in": "r²SCAN", "starting_structure": "a calculated one from the Alexandria database"}, "ground_state": {"method": "r²SCAN", "program": "dft", "energy_above_hull_meV_per_atom": 47, "magnetic_order": "none"}, "notes_on_the_results": {"notes": ["The free electrons' plasma energy is 4.09 eV (5.0 along a, 2.7 along b and 4.3 along c). The plasmon is given for light polarised along a, where the crystal conducts best. That polarisation's ε₁ first rises through zero at 2.51 eV, but with an ε₂ of 5.2 that is too damped to count as a plasmon. The lowest zero that is sharp, or has little loss, is the plasmon at 11.84 eV.", "Up to 8 eV, the mean ε₂ of the transitions between bands has a local peak of 11 at 3.8 eV. For light polarised along a, the ε₂ of the transitions between bands is already over 1 at 0.3 eV, the lowest energy that is looked at, so no onset is given. A clear window, in which it stays under 1 just above the plasmon, is looked for only where the plasmon lies under 5 eV.", "At 633 nm, depending on the polarisation, it reflects 59% along a, 55% along b and 61% along c, a contrast of 6 points.", "The absorption of a small sphere of it in water has no strong, clear peak between 0.5 and 5 eV, but rises to 59 μm² per μm³ by 5 eV. The sphere's plasmon needs ε₁ near −3.5 and a small ε₂.", "From 2.52 eV to 4.58 eV, ε₁ is negative for one polarisation and positive for another, and that is the widest of several such stretches. But to count as hyperbolic it has to be larger in size than ε₂ in both, and no such range is 0.05 eV wide. Within that stretch it comes nearest at 2.96 eV, where ε is 3.8 + 5.2i along a, −5.0 + 9.7i along b and 1.5 + 5.8i along c.", "The remaining notes are on the crystal's structure and ground state.", "The crystal lies 47 meV per atom above another structure of this formula, one from the Materials Project in space group P4/mbm."]}, "run_times": {"this_property": ["r²SCAN single point with independent-particle optics (5 atoms, 576 k-points, 288-point k-mesh for the optics, 88 bands, k·p interpolation between the k-points): 41 s on 4 vCPUs (Intel Xeon)."]}}